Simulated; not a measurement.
{"formula": "Y2ScMg6", "space_group": "P6/mmm", "property": "electric field gradients and quadrupole couplings", "method": {"name": "r²SCAN", "program": "dft", "known_error": "In our tests on 74 crystals, none a known magnet or with a U, 83 quadrupole couplings lay typically 10% from the measured ones, but small ones can be far off, and in four salts with nearly degenerate d orbitals Fe's Mössbauer splittings were mostly 1.6 to 3 times too large."}, "notes": ["The gradients are for atoms at rest. Vzz is the tensor's principal value of largest size. A coupling is the size of eQVzz/h, for the isotope's tabulated quadrupole moment Q (Stone, IAEA, INDC(NDS)-0833, 2021).", "The gradients are those of the magnetic state, whose order, uneven filling of the orbitals or slight distortion can give a site a gradient or an asymmetry that the structure's symmetry forbids. Where it makes a site's atoms differ, the largest is given. An NQR line leaves out the hyperfine field of that order, which would split it."], "caution": "Some of these results are doubtful; see the notes after them.", "structure": {"cell": {"a": 8.949, "c": 3.283}, "sites": [["Y", "2c", "1/3", "2/3", 0], ["Sc", "1a", 0, 0, 0], ["Mg", "6k", 0.3279, 0, 0.5]], "relaxed_in": "r²SCAN", "starting_structure": "a calculated one from the Alexandria database"}, "values": {"sites": {"Y": {"Vzz_1e21_V_per_m2": 2.22, "asymmetry": 0.0}, "Sc": {"Vzz_1e21_V_per_m2": -3.37, "asymmetry": 0.0, "Vzz_axis": "along c (towards a neighbouring Sc)", "isotope": "45Sc", "quadrupole_coupling_size_MHz": 17.9, "highest_NQR_line_MHz": 3.84}, "Mg": {"Vzz_1e21_V_per_m2": 1.33, "asymmetry": 0.08, "isotope": "25Mg", "quadrupole_coupling_size_MHz": 6.42, "highest_NQR_line_MHz": 1.92}}}, "ground_state": {"method": "r²SCAN", "program": "dft", "energy_above_hull_meV_per_atom": 42, "magnetic_order": "ferromagnetic", "kind_of_order_is_decided_in_this_method": false}, "notes_on_the_results": {"notes": ["At Y and Mg, a coarser mesh of k-points may change the gradient by up to a quarter, or by 0.04 × 10²¹ V/m² where it is small.", "The remaining notes are on the crystal's structure and ground state.", "DFT often gives a metal weak moments that the real one lacks, so this one's may not be real."]}, "run_times": {"this_property": ["r²SCAN single point with electric field gradients, 2 runs (9 atoms, spin-polarised): 40 s (931 k-points) and 79 s (2,025 k-points) on 16 vCPUs (AMD EPYC)."]}}